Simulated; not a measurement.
{"formula": "Y3CoIn3Sn2", "space_group": "P-62m", "property": "plasma frequency and Fermi velocity", "method": {"name": "r²SCAN", "program": "The DFT code and BoltzTraP2 26.3.1", "known_error": "In our tests on 28 metals, its plasma frequencies missed the measured ones by 13% in the median and were mostly too high, most of all in the magnets Fe and FeSn, at 1.7 and 2.6 times the measured."}, "notes": ["BoltzTraP2 interpolated the bands from 114 irreducible k-points. The sums over the Fermi surface are at 300 K, without spin–orbit coupling. The plasma frequency is Drude's, unscreened. All electrons are taken to have one mean free path λ, which isn't calculated. Correlations that make electrons heavier are left out.", "These are the figures of the magnetic order that is given, and can change much with that order.", "The remaining notes are on the crystal's structure and ground state.", "r²SCAN puts the magnetic metals Cr, Fe and Co too low in energy beside many of their compounds, so one that has been made can seem unstable, most of all where that element is among its competing phases.", "r²SCAN can give a metal moments that are too large, or that the real one lacks, and can choose the wrong order."], "values": {"plasma_frequency_eV": 2.5, "rms_fermi_velocity_1e5_m_per_s": 4.77, "resistivity_times_mean_free_path_1e-16_ohm_m2": 39.2, "lowest_plasma_frequency_eV": 2.26, "highest_plasma_frequency_eV": 2.61, "resistivity_times_mean_free_path_along_best_axis_1e-16_ohm_m2": 36.2, "resistivity_times_mean_free_path_along_worst_axis_1e-16_ohm_m2": 47.0}, "structure": {"cell": {"a": 7.554, "c": 4.331}, "sites": [["Y", "3f", 0.3839, 0, 0], ["Co", "1a", 0, 0, 0], ["In", "3g", 0.7675, 0, 0.5], ["Sn", "2d", "1/3", "2/3", 0.5]], "relaxed_in": "r²SCAN", "starting_structure": "a calculated one from the Alexandria database"}, "ground_state": {"method": "r²SCAN", "program": "dft", "energy_above_hull_meV_per_atom": 24, "magnetic_order": "antiferromagnetic"}, "notes_on_the_results": {"notes": ["The plasma frequency is 2.61 eV in the ab plane and 2.26 along c, with a root mean square of 2.50. On their own k-mesh, these sums have 0.25 states per eV and atom at the Fermi level.", "The resistivity times λ is 36.2 × 10⁻¹⁶ Ω m² in the ab plane and 47.0 along c, with a harmonic mean of 39.2."]}, "run_times": {"this_property": ["r²SCAN single point with band energies, 5 runs (18 atoms, 288 k-points, spin-polarised): from 34 s (bands at 28 k-points) to 3.8 min (bands at 320 k-points) on 16 vCPUs (AMD EPYC), summing to 10 min.", "BoltzTraP2, band interpolation and Boltzmann transport, 3 runs (18 atoms, 14 bands): from 3 s (28 irreducible k-points) to 4 s (114 irreducible k-points) on 4 vCPUs (AMD EPYC), summing to 11 s.", "Together these used 2.7 vCPU-hours."]}}